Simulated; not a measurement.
{"formula": "Ca2BN2F", "space_group": "Pnma", "property": "quasiparticle band gap", "method": {"name": "G₀W₀ from r²SCAN, without phonons or spin–orbit coupling", "program": "dft", "known_error": "In our tests on 44 semiconductors without heavy atoms, none an oxide, G₀W₀ from r²SCAN missed the measured band gap by 0.15 eV on average, and was more often too wide."}, "notes": ["Excitons absorb light below this gap: in our calculations on halides by 0.1 eV in a network with a narrow gap, as in PbI₂, and by 0.5 to 2.3 eV where the gap is wide or the complexes are separate, as in NaCl, LiF and Cs₂TiBr₆.", "The DFT code gives the quasiparticle levels, and our own scripts extrapolate them in plane waves and k-points and interpolate them onto a denser mesh of k-points."], "structure": {"cell": {"a": 9.151, "b": 3.649, "c": 9.948}, "sites": [["Ca", "4c", 0.0255, 0.25, 0.1568], ["Ca", "4c", 0.1755, 0.25, 0.5261], ["B", "4c", 0.2355, 0.25, 0.8246], ["N", "4c", 0.1533, 0.25, 0.9368], ["N", "4c", 0.3215, 0.25, 0.7178], ["F", "4c", 0.4593, 0.25, 0.105]], "relaxed_in": "r²SCAN", "starting_structure": "a calculated one from the Materials Project"}, "values": {"band_gap_eV": 5.02, "gap_type": "direct", "valence_top_at": "Γ", "conduction_bottom_at": "Γ", "least_direct_gap_eV": 5.02, "numerical_error_eV": 0.07, "quasiparticle_weight_at_valence_top": 0.78, "quasiparticle_weight_at_conduction_bottom": 0.84, "gap_between_the_same_states_in_r²SCAN_eV": 3.44, "gap_between_the_same_states_with_bare_exchange_eV": 10.8}, "ground_state": {"method": "r²SCAN", "program": "dft", "energy_above_hull_meV_per_atom": 0, "band_gap_eV": 3.44, "magnetic_order": "none"}, "notes_on_the_results": {"notes": ["On 20 k-points, with the screening and the empty bands cut off at 100 eV, G₀W₀'s gap is an unconverged 4.61 eV. Extrapolating the mesh, from 6 and 20 points, changes that by −0.01 eV. Extrapolating the basis, by runs with harder PAW files and cutoffs of up to 260 eV on a coarser mesh, and by a remainder that is fitted to higher cutoffs in small cells, changes it by +0.41 eV. The numerical error is about ±0.07 eV, mostly from the basis."]}, "run_times": {"this_property": ["G₀W₀@r²SCAN quasiparticle energies with their ground state, 3 runs (24 atoms): from 19 s (3 k-points, 834 bands, 100 eV screening cutoff) to 35 s (3 k-points, 891 bands, 105 eV screening cutoff) on 4 vCPUs (AMD EPYC), summing to 88 s.", "G₀W₀@r²SCAN quasiparticle energies with their ground state, 2 runs (24 atoms): 23 s (3 k-points, 1,679 bands, 165 eV screening cutoff) and 32 s (20 k-points, 834 bands, 100 eV screening cutoff) on 16 vCPUs (AMD EPYC).", "G₀W₀@r²SCAN quasiparticle energies with their ground state (24 atoms, 3 k-points, 3,242 bands, 260 eV screening cutoff): 44 s on 60 vCPUs (Intel Xeon).", "r²SCAN single point with band energies (24 atoms, 32 k-points, bands at 9 k-points): 17 s on 4 vCPUs (AMD EPYC).", "Together these used 66 vCPU-minutes."]}}